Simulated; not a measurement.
{"formula": "YMnF5", "space_group": "C2/c", "property": "infrared spectrum", "method": {"name": "r²SCAN+U (U = 1.7 eV on Mn), from the harmonic vibrations at Γ and the Born charges, with those charges from Berry phases, and with the electronic permittivity in HSE06", "program": "dft", "known_error": "In our tests of r²SCAN on 200 measured infrared and Raman lines of 41 crystals, half of the frequencies were within 1.6% and nine in ten within 7%, soft ones worst, but no intensity was compared with a measurement; none of those tests was on a magnet."}, "notes": ["In our tests HSE06's electronic permittivity was 5% below the measured one in MnO, and 7 to 25% below PBEsol+U's in four oxides.", "By symmetry, the optical modes are 8Ag + 10Bg, seen in Raman spectra alone; and 10Au + 11Bu, seen in infrared spectra alone.", "Only a few kinds of bond are examined in naming a mode's motion, so it may also stretch others.", "The lines are at their harmonic, transverse frequencies. Stability away from Γ wasn't calculated. Intensities are areas, averaged over directions and for a mole of the formula as it's written. A relative one has the largest as 100, and is null where symmetry forbids the line. Brackets give the direction of the field that is absorbed. Only the main shares of the kinetic energy are given.", "The remaining notes are on the crystal's structure and ground state.", "In our tests on five chlorides and bromides, the gap in r²SCAN with a U was up to 1.5 eV too narrow. We have tested no fluoride, whose gap may be several eV too narrow.", "r²SCAN+U can choose the wrong magnetic order, or give one to a crystal that really has none."], "values": {"infrared_active_lines": 21, "strongest_line_cm-1": 464, "its_intensity_km_per_mol": 535, "total_intensity_km_per_mol": 2070, "highest_polar_longitudinal_frequency_cm-1": 612, "lines": [{"frequency_cm-1": 47, "symmetry": "Bg", "relative_intensity": null, "raman_active": true, "kinetic_energy": "F 99%"}, {"frequency_cm-1": 58, "symmetry": "Bg", "relative_intensity": null, "raman_active": true, "kinetic_energy": "F 98%"}, {"frequency_cm-1": 82, "symmetry": "Ag", "relative_intensity": null, "raman_active": true, "kinetic_energy": "F 99%"}, {"frequency_cm-1": 88, "symmetry": "Bu (⊥ b)", "relative_intensity": 1, "raman_active": false, "kinetic_energy": "F 84%"}, {"frequency_cm-1": 91, "symmetry": "Au (∥ b)", "relative_intensity": 3, "raman_active": false, "kinetic_energy": "F 95%"}, {"frequency_cm-1": 99, "symmetry": "Bu (⊥ b)", "relative_intensity": 14, "raman_active": false, "kinetic_energy": "F 74%, Y 24%"}, {"frequency_cm-1": 113, "symmetry": "Au (∥ b)", "relative_intensity": 19, "raman_active": false, "kinetic_energy": "F 84%"}, {"frequency_cm-1": 122, "symmetry": "Bu (⊥ b)", "relative_intensity": 6, "raman_active": false, "kinetic_energy": "Mn 63%, F 31%"}, {"frequency_cm-1": 126, "symmetry": "Ag", "relative_intensity": null, "raman_active": true, "kinetic_energy": "F 94%"}, {"frequency_cm-1": 153, "symmetry": "Bu (⊥ b)", "relative_intensity": 4, "raman_active": false, "kinetic_energy": "F 84%"}, {"frequency_cm-1": 155, "symmetry": "Ag", "relative_intensity": null, "raman_active": true, "kinetic_energy": "Y 53%, F 47%"}, {"frequency_cm-1": 163, "symmetry": "Bg", "relative_intensity": null, "raman_active": true, "kinetic_energy": "F 63%, Y 37%"}, {"frequency_cm-1": 176, "symmetry": "Ag", "relative_intensity": null, "raman_active": true, "kinetic_energy": "F 71%, Y 29%"}, {"frequency_cm-1": 177, "symmetry": "Au (∥ b)", "relative_intensity": 7, "raman_active": false, "kinetic_energy": "Mn 59%, F 37%"}, {"frequency_cm-1": 183, "symmetry": "Bu (⊥ b)", "relative_intensity": 13, "raman_active": false, "kinetic_energy": "F 45%, Mn 41%"}, {"frequency_cm-1": 184, "symmetry": "Bg", "relative_intensity": null, "raman_active": true, "kinetic_energy": "Y 58%, F 42%"}, {"frequency_cm-1": 190, "symmetry": "Au (∥ b)", "relative_intensity": 2, "raman_active": false, "kinetic_energy": "F 52%, Mn 44%"}, {"frequency_cm-1": 201, "symmetry": "Bu (⊥ b)", "relative_intensity": 17, "raman_active": false, "kinetic_energy": "F 68%, Mn 27%"}, {"frequency_cm-1": 211, "symmetry": "Bu (⊥ b)", "relative_intensity": 21, "raman_active": false, "kinetic_energy": "F 72%, Mn 24%", "motion": "stretches Y–F and Mn–F"}, {"frequency_cm-1": 218, "symmetry": "Au (∥ b)", "relative_intensity": 5, "raman_active": false, "kinetic_energy": "Mn 51%, F 48%"}, {"frequency_cm-1": 222, "symmetry": "Bg", "relative_intensity": null, "raman_active": true, "kinetic_energy": "F 98%"}, {"frequency_cm-1": 230, "symmetry": "Bg", "relative_intensity": null, "raman_active": true, "kinetic_energy": "Y 57%, F 43%", "motion": "stretches Y–F"}, {"frequency_cm-1": 255, "symmetry": "Au (∥ b)", "relative_intensity": 4, "raman_active": false, "kinetic_energy": "F 74%, Mn 17%"}, {"frequency_cm-1": 262, "symmetry": "Bg", "relative_intensity": null, "raman_active": true, "kinetic_energy": "F 75%, Y 25%"}, {"frequency_cm-1": 267, "symmetry": "Ag", "relative_intensity": null, "raman_active": true, "kinetic_energy": "F 99%", "motion": "stretches Y–F"}, {"frequency_cm-1": 281, "symmetry": "Bu (⊥ b)", "relative_intensity": 0, "raman_active": false, "kinetic_energy": "Mn 55%, Y 42%"}, {"frequency_cm-1": 296, "symmetry": "Au (∥ b)", "relative_intensity": 3, "raman_active": false, "kinetic_energy": "Mn 73%, Y 16%", "motion": "stretches Mn–F"}, {"frequency_cm-1": 331, "symmetry": "Bu (⊥ b)", "relative_intensity": 57, "raman_active": false, "kinetic_energy": "F 88%", "motion": "stretches Y–F and Mn–F"}, {"frequency_cm-1": 340, "symmetry": "Au (∥ b)", "relative_intensity": 74, "raman_active": false, "kinetic_energy": "F 75%, Y 21%", "motion": "stretches Y–F"}, {"frequency_cm-1": 351, "symmetry": "Ag", "relative_intensity": null, "raman_active": true, "kinetic_energy": "F 92%", "motion": "stretches Y–F"}, {"frequency_cm-1": 353, "symmetry": "Bg", "relative_intensity": null, "raman_active": true, "kinetic_energy": "F 99%", "motion": "stretches Mn–F"}, {"frequency_cm-1": 389, "symmetry": "Ag", "relative_intensity": null, "raman_active": true, "kinetic_energy": "F 97%", "motion": "stretches Y–F and Mn–F"}, {"frequency_cm-1": 410, "symmetry": "Au (∥ b)", "relative_intensity": 0, "raman_active": false, "kinetic_energy": "F 91%", "motion": "stretches Y–F"}, {"frequency_cm-1": 411, "symmetry": "Bg", "relative_intensity": null, "raman_active": true, "kinetic_energy": "F 90%", "motion": "stretches Y–F and Mn–F"}, {"frequency_cm-1": 458, "symmetry": "Bu (⊥ b)", "relative_intensity": 34, "raman_active": false, "kinetic_energy": "F 86%", "motion": "stretches Mn–F"}, {"frequency_cm-1": 464, "symmetry": "Bu (⊥ b)", "relative_intensity": 100, "raman_active": false, "kinetic_energy": "F 84%", "motion": "stretches Mn–F and Y–F"}, {"frequency_cm-1": 524, "symmetry": "Au (∥ b)", "relative_intensity": 2, "raman_active": false, "kinetic_energy": "F 92%", "motion": "stretches Mn–F and Y–F"}, {"frequency_cm-1": 528, "symmetry": "Ag", "relative_intensity": null, "raman_active": true, "kinetic_energy": "F 100%", "motion": "stretches Y–F and Mn–F"}, {"frequency_cm-1": 530, "symmetry": "Bg", "relative_intensity": null, "raman_active": true, "kinetic_energy": "F 93%", "motion": "stretches Mn–F and Y–F"}]}, "structure": {"cell": {"a": 9.132, "b": 6.852, "c": 7.591, "beta": 113.96}, "sites": [["Y", "4e", 0, 0.4493, 0.25], ["Mn", "4a", 0, 0, 0], ["F", "4e", 0, 0.1238, 0.25], ["F", "8f", 0.009, 0.3187, 0.963], ["F", "8f", 0.245, 0.0287, 0.6288]], "relaxed_in": "r²SCAN+U (U = 1.7 eV on Mn)", "starting_structure": "a calculated one from the Alexandria database"}, "ground_state": {"method": "r²SCAN+U", "program": "dft", "energy_above_hull_meV_per_atom": 70, "magnetic_order": "antiferromagnetic"}, "notes_on_the_results": {"notes": ["The Born charges, as means over directions and each element's atoms, are 3.59 for Y, 2.40 for Mn and −1.20 for F. A line's dipole needn't follow from the mean Born charges, since their principal values run from −2.18 to −0.65 for F."]}, "run_times": {"this_property": ["r²SCAN+U finite-difference Γ-point phonons with their ground state (14 atoms, 48 k-points, spin-polarised): 3.4 min on 16 vCPUs (Intel Xeon).", "r²SCAN+U single point with Berry-phase polarisation, 22 runs (14 atoms, 48 k-points, spin-polarised): 27 to 46 s each on 4 vCPUs, summing to 14 min.", "HSE06 single point (14 atoms, 15 k-points, spin-polarised): 16 s on 16 vCPUs (AMD EPYC).", "HSE06 DFPT permittivity and Born charges with their ground state (14 atoms, 15 k-points, further k-points of its own for the field's response, spin-polarised): 3.2 min on 16 vCPUs (AMD EPYC).", "Together these used 2.7 vCPU-hours."]}}